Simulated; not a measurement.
{"property": "core-level binding energies and their shifts (XPS)", "surface": "Ru(0001), with a full layer of H in fcc hollows", "species": "hexyne (3-hexyne), after a reaction on the surface. It has become C6H12 (with H2 from the slab, bonded to the surface's Ru). Within the slab 6 Ru–H bonds opened.", "structure_from": "r²SCAN+rVV10 in our DFT code relaxed it, after a search with a learned potential. That search was for the whole adsorbate and met this product on the way, so other products may lie lower, and the barrier to it wasn't calculated. In that functional it lies at -1.51 eV from the clean slab and the free adsorbate.", "series": ["Core levels of the products of the adsorption of hexyne on Ru(0001), changing how the surface is ended"], "slab": "The slab was cut from the bulk crystal, with 4 atomic layers. The lowest 2 are held at the bulk's places. Here its cell has 64 Ru, 26 H and 6 C in all, on 1.01 nm², which makes 0.99 of the added species per nm².", "definition": "A binding energy is the energy that takes one electron out of that atom's core shell, with the other electrons relaxed and the nuclei held, as in the main line of an X-ray photoelectron spectrum (XPS). It counts from the Fermi level. For a shift from a gas, the clean face's work function is added. A shift is this line less the other, so that a positive one is a higher binding energy. Its initial-state part is the change in the depth of the shell's Kohn–Sham level without a hole, and its final-state part is the rest, which is negative where the hole is better screened. Satellites, multiplets and vibrations are left out.", "method": "Plane-wave PAW DFT in VASP 6.6.1, in r²SCAN, RPBE and PBEsol, all on that one structure, with a cutoff of 450 eV, real-space projectors, Gaussian smearing of 0.15 eV, a shifted 3×3 mesh, and the Coulomb kernel cut off across the vacuum. The PAW files are Ru, H and C. Each energy is the difference of two self-consistent total energies, with and without the hole (ΔSCF). The hole is spherical and has no spin, and the rest of the core is frozen. The runs have no spin. The electron goes to the Fermi level. Our own classical correction, for a charge and its mirror image with the calculated dipole, takes out the repulsion of the hole's periodic images. Charges are Bader's, from critic2, and count the hole's own. They're only a rough guide to a shift, since a hole makes its atom's basin swell, and the border between two atoms of one element moves easily. So a species' gain of Bader electrons overstates what the hole draws from the slab, most of all where its atom is bonded to the surface. A bond here is a distance within about 0.4 Å of the sum of two covalent radii.", "scale": "The calculation gives only differences, so each functional is made to match one measured line of each element, which no shift depends on: C 1s at 290.84 eV in CH4 gas (as given by Wang and Chong, 2025); Ru 3d5/2 at 280 eV from the Fermi level in ruthenium (as given by the X-Ray Data Booklet).", "known_errors": "Our lab check was on faces of metals, clean and with atoms or small molecules. r²SCAN missed 19 measured shifts of the substrate's own top atoms by 0.07 eV on average, or 20% of their mean size (RPBE by 0.06 eV and PBEsol by 0.06 eV), and by 0.1 at most, and had the right sign in 15 of the 15 of 0.2 eV or more. It missed 34 binding energies by 0.20 eV on average, or 0.05% (RPBE by 0.26 eV and PBEsol by 0.27 eV), and by 0.7 at most. In a change of those from one species or surface to another it missed by 0.29 eV, or 23% of the changes' mean size. That met our own marks. It had no case like this one, with such a species on this sort of substrate, so these values' errors may be larger. On the molecules by which we chose the PAW files, r²SCAN's shifts differed on average from those of all-electron PySCF, whose whole core relaxes, by 0.05 eV for C (1%; 10 molecules; 0.03 eV in the final-state part alone) and 0.34 eV for Ru (5%; 3 molecules; 0.07 eV in the final-state part alone). In tests on Al, Cu or Ru, a line moved by 0.02 eV on average and 0.07 at most with the holes twice as far apart, at the same coverage (6 holes, in PBEsol); by 0.01 eV on average and 0.02 at most with a finer k-mesh (6 holes, in PBEsol); by 0.04 eV on average and 0.14 at most with a cutoff of 600 eV and exact projectors (6 holes, in r²SCAN). At the top of a tall species the holes' distance moved one by 0.11 eV. No thicker slab of a metal was tested. No shift of a surface species from a free molecule was checked against measurements, and such a one also has the error of the face's vacuum level. The lines are for this coverage, and include the field of the species in the other cells. In three PBEsol tests outside metals, a quarter of the coverage moved a line by 0.14 to 0.37 eV, or 14 to 27% of the species' change to the vacuum level. A line also depends on its structure: bonds 0.02 Å shorter moved one molecule's Hf 4f by 0.22 eV.", "substrate": {"about": "Its own lines are of a hole in a supercell of 96 atoms of the bulk crystal, at the slab's calculated lattice. The scales' crystals have lattices of their own, so even a pure metal's line can differ a little from the one that sets its scale.", "binding_energy_eV": {"Ru 3d5/2": {"r²SCAN": 279.99, "RPBE": 280.0, "PBEsol": 279.99}}, "clean_face's_work_function_eV": {"r²SCAN": 5.0, "RPBE": 4.84, "PBEsol": 5.03}, "work_function_with_the_species_in_r²SCAN_eV": 4.4}, "lines": [{"line": "C 1s", "atom": "C1", "which_is": "C in C6H12, bonded to H and 2 C, and to Ru of the surface", "atoms_like_it_with_itself": 1, "bond_lengths_ang": {"H": [1.1], "C": [1.49, 1.53], "surface Ru": [2.17]}, "height_over_the_clean_face's_outermost_heavy_atom_ang": 2.1, "binding_energy_eV": {"r²SCAN": 283.12, "RPBE": 283.21, "PBEsol": 283.35}, "shifts": [{"from": "free hexyne's C bonded to 2 C", "eV": {"r²SCAN": -1.68, "RPBE": -1.65, "PBEsol": -1.55}, "initial-state_part_in_r²SCAN_eV": 1.58, "final-state_part_in_r²SCAN_eV": -3.26}], "in_r²SCAN": {"bader_charge_without_and_with_the_hole_e": [-0.12, -1.05], "species'_gain_of_bader_electrons_with_the_hole": 0.82, "correction_for_the_hole's_images_already_included_eV": -0.01}}, {"line": "C 1s", "atom": "C2", "which_is": "C in C6H12, bonded to H and 2 C, and to Ru of the surface", "atoms_like_it_with_itself": 1, "bond_lengths_ang": {"H": [1.14], "C": [1.49, 1.54], "surface Ru": [2.17]}, "height_over_the_clean_face's_outermost_heavy_atom_ang": 2.0, "binding_energy_eV": {"r²SCAN": 283.54, "RPBE": 283.62, "PBEsol": 283.77}, "shifts": [{"from": "free hexyne's C bonded to 2 C", "eV": {"r²SCAN": -1.26, "RPBE": -1.24, "PBEsol": -1.14}, "initial-state_part_in_r²SCAN_eV": 2.06, "final-state_part_in_r²SCAN_eV": -3.32}], "in_r²SCAN": {"bader_charge_without_and_with_the_hole_e": [-0.18, -1.02], "species'_gain_of_bader_electrons_with_the_hole": 0.83, "correction_for_the_hole's_images_already_included_eV": -0.01}}, {"line": "C 1s", "atom": "C3", "which_is": "C in C6H12, bonded to 2 H and 2 C", "atoms_like_it_with_itself": 2, "bond_lengths_ang": {"H": [1.09, 1.1], "C": [1.52, 1.53]}, "height_over_the_clean_face's_outermost_heavy_atom_ang": 3.2, "binding_energy_eV": {"r²SCAN": 284.17, "RPBE": 284.22, "PBEsol": 284.24}, "shifts": [{"from": "free hexyne's C bonded to 2 H and 2 C", "eV": {"r²SCAN": -2.11, "RPBE": -2.13, "PBEsol": -2.02}, "initial-state_part_in_r²SCAN_eV": 0.17, "final-state_part_in_r²SCAN_eV": -2.28}], "in_r²SCAN": {"bader_charge_without_and_with_the_hole_e": [0.02, -1.05], "species'_gain_of_bader_electrons_with_the_hole": 0.56, "range_of_the_like_atoms'_initial-state_shifts_from_this_one_eV": [0.0, 0.13], "correction_for_the_hole's_images_already_included_eV": -0.1}}, {"line": "C 1s", "atom": "C4", "which_is": "C in C6H12, bonded to 3 H and C", "atoms_like_it_with_itself": 2, "bond_lengths_ang": {"H": [1.09, 1.09, 1.09], "C": [1.52]}, "height_over_the_clean_face's_outermost_heavy_atom_ang": 3.6, "binding_energy_eV": {"r²SCAN": 284.28, "RPBE": 284.33, "PBEsol": 284.28}, "shifts": [{"from": "free hexyne's C bonded to 3 H and C", "eV": {"r²SCAN": -1.3, "RPBE": -1.38, "PBEsol": -1.3}, "initial-state_part_in_r²SCAN_eV": 0.48, "final-state_part_in_r²SCAN_eV": -1.78}], "in_r²SCAN": {"bader_charge_without_and_with_the_hole_e": [-0.01, -1.1], "species'_gain_of_bader_electrons_with_the_hole": 0.46, "correction_for_the_hole's_images_already_included_eV": -0.16}}, {"line": "Ru 3d5/2", "atom": "Ru5", "which_is": "surface Ru bonded to 2 H and 9 Ru, and to C of the species", "atoms_like_it_with_itself": 1, "bond_lengths_ang": {"H": [1.82, 1.84], "Ru": "2.60 to 2.78", "species C": [2.17]}, "height_over_the_clean_face's_outermost_heavy_atom_ang": 0.1, "binding_energy_eV": {"r²SCAN": 279.84, "RPBE": 279.85, "PBEsol": 279.82}, "shifts": [{"from": "the substrate's own line", "eV": {"r²SCAN": -0.16, "RPBE": -0.14, "PBEsol": -0.17}, "initial-state_part_in_r²SCAN_eV": -0.18, "final-state_part_in_r²SCAN_eV": 0.02}], "in_r²SCAN": {"bader_charge_without_and_with_the_hole_e": [0.22, -0.12], "correction_for_the_hole's_images_already_included_eV": 0.0}}, {"line": "Ru 3d5/2", "atom": "Ru6", "which_is": "surface Ru bonded to 2 H and 9 Ru", "atoms_like_it_with_itself": 2, "bond_lengths_ang": {"H": [1.89, 1.91], "Ru": "2.58 to 2.72"}, "height_over_the_clean_face's_outermost_heavy_atom_ang": 0.0, "binding_energy_eV": {"r²SCAN": 279.7, "RPBE": 279.72, "PBEsol": 279.72}, "shifts": [{"from": "the substrate's own line", "eV": {"r²SCAN": -0.29, "RPBE": -0.28, "PBEsol": -0.28}, "initial-state_part_in_r²SCAN_eV": -0.22, "final-state_part_in_r²SCAN_eV": -0.07}], "in_r²SCAN": {"bader_charge_without_and_with_the_hole_e": [0.15, -0.16], "correction_for_the_hole's_images_already_included_eV": 0.0}}, {"line": "Ru 3d5/2", "atom": "Ru7", "which_is": "surface Ru bonded to H and 9 Ru, and to C of the species", "atoms_like_it_with_itself": 1, "bond_lengths_ang": {"H": [1.82], "Ru": "2.61 to 2.76", "species C": [2.17]}, "height_over_the_clean_face's_outermost_heavy_atom_ang": 0.0, "binding_energy_eV": {"r²SCAN": 279.78, "RPBE": 279.8, "PBEsol": 279.78}, "shifts": [{"from": "the substrate's own line", "eV": {"r²SCAN": -0.21, "RPBE": -0.2, "PBEsol": -0.21}, "initial-state_part_in_r²SCAN_eV": -0.21, "final-state_part_in_r²SCAN_eV": 0.0}], "in_r²SCAN": {"bader_charge_without_and_with_the_hole_e": [0.18, -0.15], "correction_for_the_hole's_images_already_included_eV": 0.0}}], "agreement_of_the_functionals": {"shifts_whose_sign_they_agree_on": 7, "shifts_whose_sign_they_disagree_on": 0, "their_mean_span": "0.07 eV, or 7% of the shifts' mean size"}, "clean_face's_top_atoms'_binding_energies_in_r²SCAN_eV": ["Ru bonded to 3 H and 9 Ru, 0.0 Å deep: 279.77", "Ru bonded to 12 Ru, 2.1 Å deep: 280.10"], "structure": {"about": "In Å, with z along the outward normal. The atoms with lines are numbered, and the rest of the species and the slab's nearest atoms follow.", "cell_ang": [[10.788, 0.0, 0.0], [-5.394, 9.343, 0.0], [0.0, 0.0, 21.0]], "atoms": ["C1 0.00 0.00 0.00", "C2 1.37 -0.57 -0.10", "C3 -0.31 0.98 1.13", "C4 1.08 -2.58 1.53", "Ru5 1.38 -1.62 -2.00", "Ru6 -1.32 -1.68 -2.11", "Ru7 -0.01 0.62 -2.08", "H -0.73 -0.82 0.09", "H 2.10 0.31 -0.14", "C 0.73 2.04 1.47", "C 1.90 -1.36 1.12", "H 1.71 1.60 1.70", "H 0.41 2.60 2.35", "H 0.88 2.75 0.66", "H -1.27 1.46 0.93", "H -0.47 0.36 2.03", "H 2.94 -1.65 0.94", "H 1.91 -0.65 1.96", "H 0.02 -2.33 1.66", "H 1.44 -2.96 2.49", "H 1.15 -3.38 0.80", "H 0.07 -2.51 -1.10", "H 0.01 2.19 -1.15", "H 2.73 -2.49 -1.10", "H -2.68 -2.46 -1.05", "Ru 2.70 0.62 -2.05", "H 2.73 2.22 -1.07", "H 4.13 -0.16 -1.05", "H 1.39 -4.81 -1.05", "H -4.03 -4.80 -1.04", "H -2.66 2.20 -1.05", "Ru -1.32 -3.24 -4.16", "Ru -2.67 -0.91 -4.19", "Ru 0.04 -0.91 -4.19", "Ru -1.32 1.43 -4.18", "Ru 2.72 -0.92 -4.18", "Ru 1.38 1.42 -4.19", "Ru -2.68 0.65 -2.12", "Ru -4.00 -1.68 -2.08", "Ru 0.02 -4.04 -2.09", "Ru 4.10 -1.70 -2.09", "Ru -2.67 -4.04 -2.07", "Ru -1.34 3.00 -2.09", "Ru 1.38 -3.26 -4.19", "Ru 1.39 3.00 -2.10"]}, "run_times": ["the ground state of a slab in VASP, in PBEsol and then RPBE and then r²SCAN (96 atoms): 1,485 s on 16 vCPUs (AMD EPYC).", "a core hole of a slab in VASP, in PBEsol and then RPBE and then r²SCAN, 7 runs (96 atoms): 1,339 to 2,031 s each on 16 vCPUs (AMD EPYC, Intel Xeon)."]}